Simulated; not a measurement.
{"formula": "Cu2Au6Zn", "space_group": "P4_2/mnm", "property": "Bader charges", "method": {"name": "r²SCAN, with Bader's analysis of the density", "program": "our DFT code", "known_error": "In our tests on over 100 crystals, our DFT code's and VASP's mean charges of an element differed by 0.01 e in the median, and by about 0.3 e at most, in perchlorates, where our DFT code's match a calculation with all the electrons."}, "notes": ["Sites are numbered by element in the order of the structure's list, and are given only where an element's atoms differ by 0.05 e or more.", "A Bader charge is not an oxidation state: in a salt it's usually smaller, and in an alloy it also counts how the atoms share the space.", "Our own script averages the atoms' charges, and gives any maximum of the density on a bond between two like atoms of a non-metal or metalloid to those atoms.", "Electrons between the atoms, as in an electride, count as an atom's unless the density has a maximum there.", "The values leave out spin–orbit coupling."], "caution": "The crystal's structure or ground state is in some doubt; see the notes after the results.", "values": {"mean_charges_e": {"Cu": 0.39, "Au": -0.25, "Zn": 0.69}, "charges_of_unlike_sites_e": {"Au1": -0.29, "Au2": -0.22}, "mean_basin_volumes_Å3": {"Cu": 11.3, "Au": 18.2, "Zn": 10.6}}, "structure": {"cell": {"a": 8.342, "c": 4.086}, "sites": [["Cu", "4f", 0.3157, 0.3157, 0], ["Au", "4g", 0.3579, 0.6421, 0], ["Au", "8i", 0.0141, 0.6769, 0], ["Zn", "2a", 0, 0, 0]], "relaxed_in": "r²SCAN", "starting_structure": "a calculated one from the Alexandria database"}, "ground_state": {"method": "r²SCAN", "program": "our DFT code", "energy_above_hull_meV_per_atom": 5, "magnetic_order": "none"}, "notes_on_the_results": {"notes": ["The remaining notes are on the crystal's structure and ground state.", "The crystal lies 5 meV per atom above another structure of this formula, one built by analogy with a form of Pd₆Cu₂Zn, in space group Fmmm."]}, "run_times": {"this_property": ["Our DFT code, r²SCAN single point with Bader charges (18 atoms, 300 k-points): 40 s on 4 vCPUs (AMD EPYC)."]}}